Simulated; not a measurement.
{"formula": "BiCuIrO6", "space_group": "Pc", "property": "magnetic ordering temperature, exchange couplings and magnons", "method": {"name": "r²SCAN+U (U = 3 eV on Cu) fit to collinear orders' energies, with a classical Monte Carlo", "program": "The DFT code and UppASD 6.0.2", "known_error": "Our tests had too few crystals with such spins to give its error."}, "notes": ["The couplings are from the energies of collinear orders, with the relaxed crystal held. 44 runs were made, in cells of up to 72 atoms. The k-meshes have 24 to 54 points.", "The magnons are from linear spin-wave theory without anisotropy.", "Without a U, this fit gave KCuF₃ five times its measured temperature, so with spins on Cu its temperatures may be far too high.", "The Curie–Weiss temperature is much rougher than an ordering temperature, and can have the wrong sign where couplings compete.", "A coupling's neighbours are the number of such pairs that an atom of its first site has, on average.", "With a U the couplings and magnons may still be too strong. Classical spins order too low, which can hide that in the temperature.", "The values leave out spin–orbit coupling.", "The remaining notes are on the crystal's structure and ground state.", "The ground state's band edges weren't searched for again with spin–orbit coupling, so its gap with that may be too wide. The ground state's two gaps alone don't show whether spin–orbit coupling has inverted the bands.", "The magnetic orders were compared without spin–orbit coupling, which is strong on Ir, and can change which is lowest.", "r²SCAN+U can choose the wrong magnetic order, or give one to a crystal that really has none.", "Where Cu is beyond divalent, the gap and the moments can be false: r²SCAN with a U gave both to LaCuO₃, whose films are paramagnetic metals (Wang et al., arXiv:2504.07369, 2025).", "With a U, an order of the d orbitals can distort a crystal far more than it really does."], "caution": "The crystal's structure or ground state is in some doubt; see the notes after the results.", "structure": {"cell": {"a": 4.689, "b": 4.681, "c": 10.601, "beta": 114.64}, "sites": [["Bi", "2a", 0, 0.234, 0], ["Cu", "2a", 0.333, 0.2557, 0.3317], ["Ir", "2a", 0.6607, 0.2663, 0.6679], ["O", "2a", 0.321, 0.0897, 0.5011], ["O", "2a", 0.3635, 0.4456, 0.1735], ["O", "2a", 0.6166, 0.0583, 0.8177], ["O", "2a", 0.6778, 0.4632, 0.5097], ["O", "2a", 0.9488, 0.0147, 0.1664], ["O", "2a", 0.9945, 0.4567, 0.8189]], "relaxed_in": "r²SCAN+U (U = 3 eV on Cu)", "starting_structure": "a calculated one from the Alexandria database"}, "values": {"neel_temperature_K": 71, "mean_field_temperature_K": 124, "curie_weiss_temperature_K": -81, "model_keeps_the_order": true, "magnon_bandwidth_meV": 73, "fastest_magnon_speed_km_per_s": 14, "slowest_magnon_speed_km_per_s": 5.5, "mean_spins_with_what_they_induce_μB": {"Cu": 1.0, "Ir": 2.0}, "chief_couplings": [{"pair": "Cu–Ir", "distance_Å": 3.24, "neighbours": 1, "spins": "parallel", "J_meV": 4.6}, {"pair": "Cu–Ir", "distance_Å": 3.55, "neighbours": 1, "spins": "opposed", "J_meV": -12.8}, {"pair": "Cu–Ir", "distance_Å": 3.66, "neighbours": 1, "spins": "opposed", "J_meV": 2.7}, {"pair": "Cu–Ir", "distance_Å": 3.68, "neighbours": 1, "spins": "parallel", "J_meV": 3.4}, {"pair": "Cu–Ir", "distance_Å": 3.79, "neighbours": 1, "spins": "parallel", "J_meV": 6.6}, {"pair": "Cu–Ir", "distance_Å": 5.66, "neighbours": 1, "spins": "parallel", "J_meV": 1.1}, {"pair": "Cu–Ir", "distance_Å": 5.66, "neighbours": 1, "spins": "opposed", "J_meV": -0.6}, {"pair": "Cu–Ir", "distance_Å": 5.73, "neighbours": 1, "spins": "opposed", "J_meV": 0.8}, {"pair": "Cu–Ir", "distance_Å": 7.38, "neighbours": 1, "spins": "opposed", "J_meV": 0.24}, {"pair": "Cu–Ir", "distance_Å": 7.45, "neighbours": 1, "spins": "parallel", "J_meV": 0.3}, {"pair": "Cu–Cu", "distance_Å": 4.68, "neighbours": 2, "spins": "opposed", "J_meV": 0.6}, {"pair": "Cu–Cu", "distance_Å": 4.68, "neighbours": 2, "spins": "parallel", "J_meV": 0.49}, {"pair": "Cu–Cu", "distance_Å": 5.82, "neighbours": 2, "spins": "parallel", "J_meV": 0.19}, {"pair": "Cu–Cu", "distance_Å": 5.88, "neighbours": 2, "spins": "opposed", "J_meV": -0.7}, {"pair": "Cu–Cu", "distance_Å": 5.92, "neighbours": 2, "spins": "parallel", "J_meV": -0.19}, {"pair": "Cu–Cu", "distance_Å": 6.63, "neighbours": 2, "spins": "opposed", "J_meV": -0.7}, {"pair": "Ir–Ir", "distance_Å": 4.68, "neighbours": 2, "spins": "parallel", "J_meV": -3.9}, {"pair": "Ir–Ir", "distance_Å": 4.68, "neighbours": 2, "spins": "opposed", "J_meV": -3.8}, {"pair": "Ir–Ir", "distance_Å": 5.73, "neighbours": 2, "spins": "opposed", "J_meV": -3.2}, {"pair": "Ir–Ir", "distance_Å": 5.86, "neighbours": 2, "spins": "parallel", "J_meV": 0.32}, {"pair": "Ir–Ir", "distance_Å": 5.96, "neighbours": 2, "spins": "parallel", "J_meV": -2.1}, {"pair": "Ir–Ir", "distance_Å": 6.63, "neighbours": 2, "spins": "opposed", "J_meV": -3.5}]}, "ground_state": {"method": "r²SCAN+U", "program": "dft", "energy_above_hull_meV_per_atom": 29, "magnetic_order": "antiferromagnetic"}, "notes_on_the_results": {"notes": ["They are fitted to E = −Σ J e·e over pairs of unit vectors, so a positive J favours parallel spins. There are 26 couplings, out to 7.4 Å, which take in those of longer bonds. Of the couplings, 4 are too small to tell from none, and taken as none. The fit has no separate term for 5 bonds within that reach, the shortest at 5.74 Å, so their couplings are either missing or taken in by others. The fit misses the energies by 0.19 meV per spin, where those energies span 27 meV per spin.", "All of one atom's couplings add up to: Cu +28.2, Ir +35.3 meV. In such a sum each counts as positive where it favours this order. In the model, parallel spins lie 21 meV per spin above this order, with the structure held.", "In the model this order is stable against every small turn, so no spiral, canting or other order lies lower.", "With the same couplings, quantum spins that all had one S would have mean-field and Curie–Weiss temperatures (S + 1)/S times as large as these classical ones. But the model's moments differ in size, and if the real spins do too, no such factor holds.", "The remaining notes are on the crystal's structure and ground state.", "The crystal's relaxation began in space group P4_2nm with 18 atoms in the primitive cell, and didn't keep that symmetry.", "The crystal has moments on Ir, which has no U, and in our tests on such compounds so narrow a gap in r²SCAN+U was typically a seventh of HSE06's."]}, "run_times": {"this_property": ["r²SCAN+U single point, 44 runs (spin-polarised): from 35 s (36 atoms, 54 k-points) to 3.9 min (72 atoms, 3×3×3 k-mesh) on 16 vCPUs, summing to 68 min.", "UppASD, classical Heisenberg Monte Carlo temperature scan with the model's ground state and spin waves (8 spins and 88 couplings per cell, supercells of some thousands of spins): 37 s on 16 vCPUs (AMD EPYC).", "Together these used 18 vCPU-hours."]}}